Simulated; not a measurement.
{"formula": "Sb5O7I", "space_group": "P2_1/c", "property": "relaxed structure and ground state", "method": {"name": "vdW-DF2", "program": "VASP 6.6.1", "in_general": "The crystal is relaxed with density functional theory in VASP, a plane-wave PAW code, using vdW-DF2, a nonlocal van der Waals functional, with spin. DFT starts from a learned potential's guess (PET-MAD or PET-OMat) where that lies near the starting structure, and from the starting structure too where the guess goes far. A few collinear magnetic orders are tried wherever a moment survives, and the relaxation keeps the starting symmetry unless such an order lowers it. All this is at 0 K, for perfectly ordered crystals, without zero-point energy, spin–orbit coupling or a Hubbard U. VASP gives the energies, forces and stresses, and our own optimiser moves the atoms and the cell, with the stress corrected for the finite cutoff.", "caveats": ["Spin–orbit coupling, which is left out, may narrow this gap. In our tests on 207 iodides, pooled over methods from PBE and r²SCAN to hybrids and G₀W₀, it took 0.2 eV off the gap in the median, and up to 0.5."]}, "values": {"volume_Å3_per_atom": 22.0, "density_g_per_cm3": 4.92, "formation_energy_eV_per_atom": -1.366, "band_gap_eV": 2.34, "least_direct_gap_eV": 2.37, "magnetic_order": "none"}, "structure": {"cell": {"a": 7.125, "b": 13.129, "c": 14.229, "beta": 120.76}, "sites": [["Sb", "4e", 0.0423, 0.2392, 0.0904], ["Sb", "4e", 0.3286, 0.2432, 0.4341], ["Sb", "4e", 0.3338, 0.554, 0.0831], ["Sb", "4e", 0.3285, 0.5513, 0.5782], ["Sb", "4e", 0.3562, 0.7441, 0.2642], ["O", "4e", 0.0265, 0.617, 0.5081], ["O", "4e", 0.0917, 0.6628, 0.0371], ["O", "4e", 0.3377, 0.2501, 0.5851], ["O", "4e", 0.4104, 0.6625, 0.5019], ["O", "4e", 0.4551, 0.6311, 0.7199], ["O", "4e", 0.4772, 0.6201, 0.006], ["O", "4e", 0.4842, 0.1438, 0.2805], ["I", "4e", 0.0406, 0.0069, 0.7472]], "relaxed_in": "vdW-DF2", "starting_structure": "a measured one from the Crystallography Open Database", "before_relaxation": {"space_group": "P2_1/c", "cell": {"a": 6.772, "b": 12.726, "c": 13.392, "beta": 120.1}, "sites": [["Sb", "4e", 0.0404, 0.2379, 0.0939], ["Sb", "4e", 0.3243, 0.2419, 0.4316], ["Sb", "4e", 0.3278, 0.5523, 0.0819], ["Sb", "4e", 0.3326, 0.5504, 0.5758], ["Sb", "4e", 0.3494, 0.7447, 0.2619], ["O", "4e", 0.0258, 0.6164, 0.5074], ["O", "4e", 0.0916, 0.6661, 0.0389], ["O", "4e", 0.3351, 0.2486, 0.5853], ["O", "4e", 0.4076, 0.6659, 0.4989], ["O", "4e", 0.4617, 0.6346, 0.7175], ["O", "4e", 0.4736, 0.62, 0.0048], ["O", "4e", 0.4847, 0.141, 0.2787], ["I", "4e", 0.0305, 0.0048, 0.746]]}}, "measured": ["Measured at an unlisted temperature: a = 6.772 Å, b = 12.726 Å, c = 13.392 Å and β = 120.10° (Krämer, Acta Crystallographica B 31, 234, 1975; COD 2106366). The relaxed volume is 14.6% larger. In the measured cell, the relaxed fractional coordinates put every atom within 0.08 Å of its measured place."], "notes_on_the_results": {"notes": ["Relaxed Sb₅O₇I: space group P2_1/c, 52 atoms in the primitive cell, 22.00 Å³ per atom, 4.92 g/cm³", "Neighbours: Sb1, Sb2, Sb3, Sb4 and Sb5 have 3 O at 2.01 to 2.15 Å [SbO₃ trigonal pyramid]. O1, O2, O4, O5, O6 and O7 have 2 Sb at 2.01 to 2.07 Å (119 to 133° apart). O3 has 3 Sb (1 at 2.12, 1 at 2.14 and 1 at 2.15 Å). I has 1 O at 3.75 Å. The shortest Sb–Sb distance is 3.51 Å.", "The strongest bonds, judged by their lengths, form layers and single I atoms, and the shortest contact between those is O–O at 3.09 Å. That joins two of one kind of part, and not parts of different kinds.", "Formation energy: −1.366 eV per atom, from rhombohedral Sb (space group R-3m), O₂ molecules and solid I₂ (space group Cmce).", "Magnetism: no moments survive from a start with parallel spins.", "Band gap (vdW-DF2): 2.34 eV, indirect, from Γ to the zone-boundary point k = (0.5, 0, −1). The least direct gap is 2.37 eV, at the zone-boundary point k = (0.5, 0, −1). Spin–orbit coupling, which is left out, may narrow this gap. In our tests on 207 iodides, pooled over methods from PBE and r²SCAN to hybrids and G₀W₀, it took 0.2 eV off the gap in the median, and up to 0.5. Here k is in the reciprocal axes of the conventional cell."]}, "run_times": {"this_calculation": ["The learned potential PET-MAD, first guess at the structure, which DFT may not use (52 atoms): 21 s on 4 vCPUs (AMD EPYC).", "VASP, vdW-DF2 single point (52 atoms, 4 k-points, spin-polarised, light settings): 9.5 min on 32 vCPUs (AMD EPYC).", "The learned potential PET-OMat, finite-difference Hessian to precondition DFT's relaxation, 2 runs (52 atoms): 18 to 20 s each on 4 vCPUs (AMD EPYC).", "VASP, vdW-DF2 relaxation, 2 runs (52 atoms): 41 min (4 k-points, 10 steps) and 80 min (24 k-points, 4 steps) on 32 vCPUs.", "VASP, vdW-DF2 single point with band energies (52 atoms, 8 k-points, bands at 87 k-points): 88 min on 32 vCPUs (AMD EPYC).", "Together these used 117 vCPU-hours."]}}